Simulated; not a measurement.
{"fragment": "CH3CH2CH2C", "formula": "C4H7", "face": "Rh(111)", "about": "Part of a network of reactions for the thermal atomic layer deposition of Rh on itself. The slab was cut from the crystal at rev-vdW-DF2's lattice (a = 3.811 Å), and is 6.6 Å thick, with its lowest 50% of atoms held. In rev-vdW-DF2's tests of this slab with Cl, CO and an adatom, a finer k-mesh than the energies' moved an energy of adsorption by up to 0.01 eV (0.6%), a wider cell (where the site was the same) by 0.04 eV (2.1%), and more held layers by 0.06 eV (3.0%), where the percentages are of those energies' mean size. The clean slab has no moment in rev-vdW-DF2, but r²SCAN+rVV10 has a magnetic state that is 3 meV an atom lower, which isn't used.", "method": "Plane-wave PAW DFT. rev-vdW-DF2 made the structures and vibrations, from starts that learned potentials proposed, and r²SCAN+rVV10, optB88-vdW and RPBE are single points on those structures. optB88-vdW is close kin to rev-vdW-DF2, so their agreement shows little, and RPBE has no dispersion, so it binds large fragments too weakly. A star marks what is adsorbed. Each fragment is alone in its cell on a clean face, where a film that grows is crowded and rough. Energies are electronic, with no zero-point energy unless they say so. The slab is Rh64, with its lowest 32 atoms held, in a cell of 1.01 nm² by 25 Å, with a dipole correction. Its k-mesh is 2×2 shifted for structures and 3×3 shifted for energies, which are extrapolated from a Gaussian smearing of 0.2 eV. Each energy had a search for lower electronic states. rev-vdW-DF2's also tested for a magnet, and the other methods have spin only where it found one. Free molecules and solids were relaxed in rev-vdW-DF2 too, in cells and meshes of their own, and each method has one cutoff for them and the slab. Atoms count as bonded within 1.22 times the sum of their covalent radii plus 0.1 Å, and hollows of different stacking aren't told apart. Wavenumbers are with the slab held still, so by the reduced mass the stretch of a bond to one of its atoms is too low, by up to about half where that atom is much the lighter.", "search": "The learned potential PET-MAD relaxed 112 starts, which were made by docking it at random sites. It then tried 64 changes to the lowest. Another learned potential relaxed 144 more starts. DFT relaxed 3 of the proposed structures.", "known_errors": ["Against 9 binding energies of H, O and small molecules on Ru, Rh and Ir, derived from measurements, the mean absolute error was 0.33 eV (29% of the mean size) in rev-vdW-DF2, 0.49 (43%) in r²SCAN+rVV10, 0.33 (29%) in optB88-vdW and 0.29 (25%) in RPBE. In rev-vdW-DF2, all of them were too strong. RPBE's error is mostly that of NH₃ and two alkanes, which it binds too weakly or not at all. In rev-vdW-DF2, 7 differences between them of over 0.2 eV (0.61 on average) were 25% off, and 100% had the right sign. So rev-vdW-DF2 missed our pass mark (0.2 eV and 25%, with differences under 50% off and 85% right in sign). Trends between faces are barely tested. No measured case had a halogen, a precursor or a large ligand, or was on Mo or a compound.", "A random 75 early fragments were searched again, about three times as hard and from another seed. In rev-vdW-DF2 that found a state over 0.1 eV lower (3% of a mean formation energy) in 6 of them, by at most 0.8 eV. The larger ones among them had had about 50 to 65 starts on PET-MAD, where later ones have 112."], "first_starts_that_became_something_else_on_PET-MAD": {"CH3CH2CHC* + H*": 1}, "formation_energy_eV": {"reaction": "4 CH4(g) → CH3CH2CH2C* + 4.5 H2(g)", "rev-vdW-DF2": 1.93, "r²SCAN+rVV10": 2.11, "optB88-vdW": 1.95, "RPBE": 3.28, "range": "1.35 eV, 58% of their mean size (0.18 eV without RPBE)", "signs": "agree"}, "in_rev-vdW-DF2": {"bonded": "C to 3 Rh", "bonds_to_the_slab_Å": {"C1–Rh(s)": [1.98, 1.99, 1.99]}, "own_bonds_Å": {"C1–C2": 1.5, "C2–C5": 1.54, "C5–C8": 1.52}, "bader_charge_e": -0.19, "bader_charges_e": {"C1": -0.33, "C2": 0.04, "C5": 0.06, "C8": 0.02}, "work_function_eV": {"clean": 5.43, "with_it": 4.79}, "d_band_centre_of_the_bonded_atoms_when_clean_eV": -1.77, "largest_move_of_a_slab_atom_Å": 0.09, "wavenumbers_cm-1": "55 77 105 143 178 251 360 385 424 549 741 810 854 991 1028 1047 1069 1181 1215 1282 1314 1344 1381 1397 1422 1429 2791 2899 2919 2936 2952 2968 3011", "poses_and_their_eV_above_it_on_the_structures_mesh": [["C to 3 Rh", 0.0], ["C to 3 Rh", 0.02]], "structure_Å": "C1 0.00 0.00 1.26; C2 0.03 -0.03 2.76; H3 0.66 0.80 3.12; H4 0.54 -0.97 3.06; C5 -1.35 0.02 3.45; H6 -1.20 -0.24 4.51; H7 -1.99 -0.76 3.01; C8 -2.04 1.38 3.35; H9 -3.00 1.38 3.90; H10 -2.27 1.64 2.30; H11 -1.41 2.19 3.75; Rh(s) -1.38 -0.80 0.08; Rh(s) 1.39 -0.80 0.08; Rh(s) 0.00 1.59 0.08"}, "run_times": ["a search for a fragment's poses with the learned potential PET-MAD (75 atoms): 337 s on 16 vCPUs (AMD EPYC).", "relaxations with a learned potential, and not DFT (75 atoms): 21 s on one shared H100.", "rev-vdW-DF2 relaxation of a slab, 4 runs (64 to 75 atoms): 27 to 204 s each on 16 vCPUs (AMD EPYC).", "rev-vdW-DF2 single point on a slab, with a search for lower electronic states, 3 runs (64 to 75 atoms): 18 to 247 s each on 16 vCPUs (AMD EPYC).", "r²SCAN+rVV10 single point on a slab, with a search for lower electronic states, 2 runs (64 to 75 atoms): 101 to 219 s each on 16 vCPUs (AMD EPYC).", "optB88-vdW single point on a slab, with a search for lower electronic states, 2 runs (64 to 75 atoms): 40 to 46 s each on 16 vCPUs (AMD EPYC).", "RPBE single point on a slab, with a search for lower electronic states, 2 runs (64 to 75 atoms): 29 to 41 s each on 16 vCPUs (AMD EPYC).", "rev-vdW-DF2 force constants of an adsorbate by finite differences in the DFT code, 2 runs (75 atoms): 472 to 719 s each on 16 vCPUs (AMD EPYC)."]}